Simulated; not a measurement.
{"step": "CHNC(CH3)NC* + O* → CNC(CH3)NC* + OH*", "face": "Rh(111)", "about": "Part of a network of reactions for the thermal atomic layer deposition of Rh on itself. The slab was cut from the crystal at rev-vdW-DF2's lattice (a = 3.811 Å), and is 6.6 Å thick, with its lowest 50% of atoms held. In rev-vdW-DF2's tests of this slab with Cl, CO and an adatom, a finer k-mesh than the energies' moved an energy of adsorption by up to 0.01 eV (0.6%), a wider cell (where the site was the same) by 0.04 eV (2.1%), and more held layers by 0.06 eV (3.0%), where the percentages are of those energies' mean size. The clean slab has no moment in rev-vdW-DF2, but r²SCAN+rVV10 has a magnetic state that is 3 meV an atom lower, which isn't used.", "method": "Plane-wave PAW DFT in our DFT code. rev-vdW-DF2 made the structures and vibrations, from starts that learned potentials proposed, and r²SCAN+rVV10, optB88-vdW and RPBE are single points on those structures. optB88-vdW is close kin to rev-vdW-DF2, so their agreement shows little, and RPBE has no dispersion, so it binds large fragments too weakly. A star marks what is adsorbed. Each fragment is alone in its cell on a clean face, where a film that grows is crowded and rough. Energies are electronic, with no zero-point energy unless they say so. The slab is Rh64, with its lowest 32 atoms held, in a cell of 1.01 nm² by 25 Å, with a dipole correction. Its k-mesh is 2×2 shifted for structures and 3×3 shifted for energies, which are extrapolated from a Gaussian smearing of 0.2 eV. Each energy had a search for lower electronic states. rev-vdW-DF2's also tested for a magnet, and the other methods have spin only where it found one. Wavenumbers are with the slab held still, so by the reduced mass the stretch of a bond to one of its atoms is too low, by up to about half where that atom is much the lighter. Reactants and products are each at their lowest found, and apart, from runs that aren't among those timed here. Atoms count as bonded within 1.22 times the sum of their covalent radii plus 0.1 Å, and hollows of different stacking aren't told apart.", "search": "The learned potential PET-MAD began 18 scans and 40 guesses with the bonds half made, and refined the lowest, which it also tried at 24 other places. Another learned potential climbed from 32 copies of the lowest tops. DFT tried 4 of the lowest paths, and a lower one may exist. Moves between sites and conformers are taken to be faster than the step. One calculator jumped between all these structures, which is the likely cause of any warning on its trajectory's energy.", "known_errors": ["Against 15 barriers of small molecules on Ru, Rh, Ir and NiAl, derived from measurements (three are those of functionals that match molecular beams, one of them RPBE), the mean absolute error was 0.41 eV (46% of the mean size) in rev-vdW-DF2, 0.50 (55%) in r²SCAN+rVV10, 0.35 (39%) in optB88-vdW and 0.16 (18%) in RPBE. On average rev-vdW-DF2 put the 7 from the gas 0.56 eV (77%) too low, the 5 splittings on the surface 0.29 eV (31%) too low and the 3 recombinations 0.28 eV (22%) too high. In rev-vdW-DF2, 29 differences between them of over 0.2 eV (0.87 on average) were 58% off, and 86% had the right sign. So rev-vdW-DF2 missed our pass mark (0.2 eV and 25%, with differences under 50% off and 85% right in sign). RPBE met it. Trends between faces are barely tested. No measured case had a halogen, a precursor or a large ligand, or was on Mo or a silicide.", "A random 162 steps were searched again on PET-MAD alone, about three times as hard and from another seed. In rev-vdW-DF2 its top was over 0.1 eV lower (about 14% of a typical barrier) in 24, and that much higher in 11. Only 10 of the lower ones were converged saddles that lead to the products, and those were at most 0.5 eV lower.", "As a test of the program alone, VASP made r²SCAN+rVV10 single points on the same structures for 1099 steps of smaller fragments without spin. Its barriers differed from our DFT code's by a mean 0.004 eV (0.6% of their mean size), and by at most 0.03."], "outcome": "The top is a saddle that was converged on DFT's forces, with a negative curvature along its mode. DFT relaxations from its two sides gave the structures before and after it. Those could stop at 0.05 eV/Å, so either may be a shelf and no true minimum.", "top_above_the_reactants_eV": {"rev-vdW-DF2": 1.5, "r²SCAN+rVV10": 1.52, "optB88-vdW": 1.54, "RPBE": 1.54, "range": "0.04 eV, 3% of their mean size (0.04 eV without RPBE)"}, "reaction_energy_eV": {"rev-vdW-DF2": -0.04, "r²SCAN+rVV10": -0.1, "optB88-vdW": -0.03, "RPBE": -0.15, "range": "0.12 eV, of values near zero (0.07 eV without RPBE)", "signs": "too near zero to tell"}, "rates": {"about": "By transition-state theory, at kT/h over the highest in free energy of the top and the two sides, with no tunnelling, diffusion or count of equivalent paths. Where two fragments meet, a constant is per site, and is to be multiplied by both coverages. The adsorbate's atoms vibrate harmonically on a rigid slab, with imaginary modes and those under 50 cm⁻¹ raised to that, which understates the entropy of what is loosely bound.", "°C": [200, 300, 400], "forward": {"rev-vdW-DF2_zero_point_change_to_the_top_eV": -0.16, "rev-vdW-DF2_prefactor_over_the_top_at_300_°C_per_s": "2.1e+13", "log10_rate_constant_per_s": {"rev-vdW-DF2": [-1.0, 1.6, 3.4], "r²SCAN+rVV10": [-1.2, 1.4, 3.2], "optB88-vdW": [-1.5, 1.2, 3.1], "RPBE": [-1.5, 1.2, 3.1], "range": [0.5, 0.4, 0.3], "range_without_RPBE": [0.5, 0.4, 0.3]}}, "backward": {"rev-vdW-DF2_zero_point_change_to_the_top_eV": -0.12, "rev-vdW-DF2_prefactor_over_the_top_at_300_°C_per_s": "2.5e+12", "log10_rate_constant_per_s": {"rev-vdW-DF2": [-2.6, 0.0, 1.9], "r²SCAN+rVV10": [-3.5, -0.8, 1.2], "optB88-vdW": [-3.1, -0.4, 1.5], "RPBE": [-4.4, -1.4, 0.6], "range": [1.8, 1.4, 1.3], "range_without_RPBE": [0.9, 0.8, 0.7]}}}, "in_rev-vdW-DF2": {"apart": {"CHNC(CH3)NC*": "C to 3 Rh; N to 1 Rh; C to 2 Rh", "O*": "O to 3 Rh", "CNC(CH3)NC*": "C to 3 Rh (×2)", "OH*": "O to 3 Rh"}, "along_the_path": {"before": {"eV_against_the_top_on_the_structures_mesh": -1.28, "parting_C9–H10_Å": 1.1, "forming_H10–O11_Å": 2.42, "bonded": "C to 3 Rh; N to 1 Rh; C to 2 Rh; O to 3 Rh"}, "top": {"eV_against_the_top_on_the_structures_mesh": 0.0, "parting_C9–H10_Å": 1.46, "forming_H10–O11_Å": 1.17, "bonded": "C to 3 Rh; N to 1 Rh; C to 2 Rh; O to 3 Rh"}, "after": {"eV_against_the_top_on_the_structures_mesh": -0.71, "parting_C9–H10_Å": 2.7, "forming_H10–O11_Å": 0.98, "bonded": "C to 3 Rh (×2); N to 1 Rh; O to 2 Rh"}}, "at_the_top": {"bonds_to_the_slab_Å": {"C1–Rh(s)": [1.98, 1.99, 2.09], "N8–Rh(s)": [2.02], "C9–Rh(s)": [2.01, 2.26], "O11–Rh(s)": [2.04, 2.17, 2.19]}, "own_bonds_Å": {"C1–N2": 1.33, "N2–C3": 1.33, "C3–C4": 1.49, "C3–N8": 1.36, "N8–C9": 1.31, "H10–O11": 1.17}, "bader_charge_e": -1.13, "bader_charges_e": {"C1": 0.23, "N2": -1.13, "C3": 1.02, "C4": 0.04, "N8": -1.23, "C9": 0.23, "O11": -0.9}, "work_function_eV": {"clean": 5.43, "with_it": 4.79}, "d_band_centre_of_the_bonded_atoms_when_clean_eV": -1.77, "largest_move_of_a_slab_atom_Å": 0.13, "wavenumbers_cm-1": "1317i 54 78 136 180 222 238 258 297 323 381 432 437 477 506 575 617 693 819 968 999 1011 1206 1227 1317 1354 1378 1421 1434 1485 2949 3002 3070", "structure_Å": "C1 0.00 0.00 1.33; N2 -0.02 0.22 2.64; C3 -0.10 1.49 3.00; C4 -0.18 1.95 4.41; H5 -0.03 1.10 5.09; H6 -1.16 2.41 4.61; H7 0.59 2.72 4.61; N8 -0.14 2.39 1.98; C9 -0.19 3.67 1.69; H10 0.56 4.88 2.02; O11 1.19 5.71 1.48; Rh(s) -1.40 -0.66 0.08; Rh(s) 1.38 -0.67 0.08; Rh(s) -0.01 1.69 0.10; Rh(s) -1.38 4.08 0.13; Rh(s) 1.34 4.06 0.08; Rh(s) -0.03 6.46 0.04; Rh(s) 2.70 6.40 0.05"}}, "run_times": ["a search for a fragment's poses with the learned potential PET-MAD (74 atoms): 790 s on 16 vCPUs (Intel Xeon).", "a search for a step's saddles with the learned potential PET-MAD (75 atoms): 1,606 s on 16 vCPUs (AMD EPYC).", "rev-vdW-DF2 search for a saddle and its ends in our DFT code, with the learned potential PET-MAD choosing the steps, 2 runs (75 atoms): 438 to 649 s each on 16 vCPUs (AMD EPYC).", "rev-vdW-DF2 relaxation of a slab in our DFT code (64 atoms): 27 s on 16 vCPUs (AMD EPYC).", "rev-vdW-DF2 single point on a slab in our DFT code, with a search for lower electronic states, 3 runs (64 to 75 atoms): 18 to 673 s each on 16 vCPUs (AMD EPYC, Intel Xeon).", "r²SCAN+rVV10 single point on a slab in our DFT code, with a search for lower electronic states, 2 runs (64 to 75 atoms): 101 to 205 s each on 16 vCPUs (AMD EPYC).", "optB88-vdW single point on a slab in our DFT code, with a search for lower electronic states, 2 runs (64 to 75 atoms): 40 to 68 s each on 16 vCPUs (AMD EPYC).", "RPBE single point on a slab in our DFT code, with a search for lower electronic states, 2 runs (64 to 75 atoms): 29 to 36 s each on 16 vCPUs (AMD EPYC).", "searches for saddles and their ends with a learned potential, and not DFT (75 atoms): 21 s on one shared H100.", "rev-vdW-DF2 force constants of an adsorbate by finite differences in our DFT code, 2 runs (75 atoms): 401 to 832 s each on 16 vCPUs (AMD EPYC, Intel Xeon)."]}